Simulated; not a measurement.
{"formula": "Mn2CoGaC", "space_group": "P4/mmm", "property": "electric field gradients and quadrupole couplings", "method": {"name": "r²SCAN", "program": "dft", "known_error": "In our tests on 74 crystals, none a known magnet or with a U, 83 quadrupole couplings lay typically 10% from the measured ones, but small ones can be far off, and in four salts with nearly degenerate d orbitals Fe's Mössbauer splittings were mostly 1.6 to 3 times too large."}, "notes": ["The gradients are for atoms at rest. Vzz is the tensor's principal value of largest size. A coupling is the size of eQVzz/h, for the isotope's tabulated quadrupole moment Q (Stone, IAEA, INDC(NDS)-0833, 2021).", "The gradients are those of the magnetic state, whose order, uneven filling of the orbitals or slight distortion can give a site a gradient or an asymmetry that the structure's symmetry forbids. Where it makes a site's atoms differ, the largest is given. An NQR line leaves out the hyperfine field of that order, which would split it.", "The remaining notes are on the crystal's structure and ground state.", "r²SCAN puts the magnetic metals Cr, Fe and Co too low in energy beside many of their compounds, so one that has been made can seem unstable, most of all where that element is among its competing phases.", "r²SCAN can give a metal moments that are too large, or that the real one lacks, and can choose the wrong order."], "caution": "Some of these results are doubtful; see the notes after them.", "structure": {"cell": {"a": 3.96, "c": 3.76}, "sites": [["Mn", "2e", 0, 0.5, 0.5], ["Co", "1a", 0, 0, 0], ["Ga", "1c", 0.5, 0.5, 0], ["C", "1b", 0, 0, 0.5]], "relaxed_in": "r²SCAN", "starting_structure": "a calculated one from the Alexandria database"}, "values": {"sites": {"Mn": {"Vzz_1e21_V_per_m2": -9.71, "asymmetry": 0.22, "isotope": "55Mn", "quadrupole_coupling_size_MHz": 77.5, "highest_NQR_line_MHz": 23.0}, "Co": {"Vzz_1e21_V_per_m2": -9.4, "asymmetry": 0.0, "isotope": "59Co", "quadrupole_coupling_size_MHz": 95.4, "highest_NQR_line_MHz": 20.5}, "Ga": {"Vzz_1e21_V_per_m2": -1.27, "asymmetry": 0.0, "Vzz_axis": "along c", "isotope": "69Ga", "quadrupole_coupling_size_MHz": 5.24, "highest_NQR_line_MHz": 2.62}, "C": {"Vzz_1e21_V_per_m2": -0.34, "asymmetry": 0.0}}}, "ground_state": {"method": "r²SCAN", "program": "dft", "energy_above_hull_meV_per_atom": 138, "magnetic_order": "ferromagnetic", "kind_of_order_is_decided_in_this_method": false}, "notes_on_the_results": {"notes": ["By Löwdin's projections, Ga's p orbital along the axis of Vzz holds 0.94 electrons, and the two across it 0.93 each on average. These counts move charge from anions to cations, so they compare only between sites with like neighbours, and to about 0.03 electron. In our tests an imbalance of under 0.2 electron followed the gradient poorly.", "At Mn, Co and C, a coarser mesh of k-points may change the gradient by up to a quarter, or by 0.04 × 10²¹ V/m² where it is small.", "The remaining notes are on the crystal's structure and ground state.", "The magnetic order is undecided, since the lowest states are too close to rank with confidence."]}, "run_times": {"this_property": ["r²SCAN single point with electric field gradients (5 atoms, 6,656 k-points, spin-polarised): 50 s on 16 vCPUs (AMD EPYC).", "r²SCAN single point with electric field gradients (5 atoms, 3,168 k-points, spin-polarised): 86 s on 4 vCPUs (AMD EPYC).", "r²SCAN single point (5 atoms, 1,568 k-points, spin-polarised): 53 s on 4 vCPUs (AMD EPYC).", "Together these used 23 vCPU-minutes."]}}